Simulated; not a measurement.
{"formula": "Ba9Ge4O", "space_group": "I4/m", "property": "surface energy and band edges", "of": {"face": "(1 0 0)", "terminations": ["Ge, with Ba at 0.10 Å beneath it as cut", "BaO, with Ge at 1.34 Å beneath it as cut"]}, "method": {"name": "r²SCAN on a slab, with HSE06 for the band edges that are marked so", "program": "dft", "known_error": "In our tests on ten faces, ionisation energies were on average 0.4 eV off in HSE06 and 0.8 in r²SCAN, and up to 1.1 and 1.7 too low (MgO), and seven faces' affinities 0.3 and 0.4 eV off on average, and up to 0.9 and 1.2; the surface energy is untested."}, "notes": ["The band edges given are the crystal's own.", "The surface stress is rough: in our test on one face of a metal, it went from 0.8 to 1.9 N/m with the mesh and the thickness.", "The cut breaks 5.3 Ba–Ge (3.32 to 3.56 Å) and 2.7 Ba–O (2.72 Å) bonds per nm², besides 5.3 Ba–Ge (4.07 Å) contacts, for the two new faces together.", "The slab's two sides differ, so its energy and stress are their means, and any pair of numbers is in the order of the terminations.", "The slab is bare and stoichiometric. A learned potential (PET-OMat) chose its cut and starting positions, from which r²SCAN relaxed it, with its middle held. A reconstruction may have been missed."], "caution": "Some of these results are doubtful; see the notes after them.", "structure": {"cell": {"a": 13.491, "c": 5.591}, "sites": [["Ba", "2a", 0, 0, 0], ["Ba", "8h", 0.1204, 0.3543, 0], ["Ba", "8h", 0.3289, 0.607, 0], ["Ge", "8h", 0.0993, 0.7559, 0], ["O", "2b", 0, 0, 0.5]], "relaxed_in": "r²SCAN", "starting_structure": "a calculated one, made by putting other elements into a structure from the Materials Project or the Crystallography Open Database and relaxing it with the learned potential PET-OMat", "slab": {"atoms": 42, "thickness_A": 20.2, "surface_cell": {"a": 5.59, "b": 13.49, "gamma": 90.0}}}, "values": {"mean_surface_energy_J_per_m2": 0.56, "ionisation_energy_eV": [2.71, 2.32], "electron_affinity_eV": [2.4, 2.01], "ionisation_energy_hse06_eV": [2.78, 2.39], "electron_affinity_hse06_eV": [2.35, 1.96], "work_function_eV": [2.55, 2.16], "mean_tensile_surface_stress_averaged_over_directions_N_per_m": 0.4, "outer_atoms_move_out_from_slab_middle_A": [{"Ge": -0.23}, {"Ba": 0.02, "O": -0.3}]}, "ground_state": {"method": "r²SCAN", "program": "dft", "energy_above_hull_meV_per_atom": 31, "magnetic_order": "none"}, "notes_on_the_results": {"notes": ["The slab has no gap, because its faces have states of their own or charge passes between them. Moments or a larger reconstruction could open a gap and lower the energy.", "HSE06 was run on a mesh that is coarse for a slab with no gap, so its band edges are less sure.", "Another cut of this face, which the learned potential puts about as low or lower, wasn't calculated to the end or failed a check.", "The remaining notes are on the crystal's structure and ground state.", "In r²SCAN, a gap as narrow as this crystal's is often half the real one, or less."]}, "run_times": {"this_property": ["The learned potential PET-OMat, first guess at the structure, which DFT may not use (14 atoms): 11 s on 4 vCPUs (AMD EPYC).", "The learned potential PET-OMat, screening and relaxations of candidate slabs, 4 runs (at most 128 atoms): from 47 s (1 face) to 7.6 min (13 faces) on 16 vCPUs, summing to 12 min.", "r²SCAN relaxation in a fixed cell, 9 runs (cell with vacuum): from 37 s (28 atoms, 21 k-points, 5 steps) to 13 min (84 atoms, 12 k-points, 7 steps) on 16 vCPUs, summing to 26 min.", "r²SCAN relaxation in a fixed cell (56 atoms, 4 k-points, cell with vacuum, 6 steps): 2.5 min on 4 vCPUs (Intel Xeon 6975P-C).", "r²SCAN single point, 14 runs: from 16 s (28 atoms, 9 k-points, cell with vacuum) to 4.5 min (84 atoms, 25 k-points, cell with vacuum) on 16 vCPUs, summing to 17 min.", "r²SCAN single point, 4 runs: from 38 s (14 atoms, 72 k-points) to 2.5 min (56 atoms, 9 k-points, cell with vacuum) on 4 vCPUs (Intel Xeon), summing to 5.3 min.", "r²SCAN single point with band energies, 3 runs (cell with vacuum): from 1.7 min (42 atoms, 18 k-points, bands at 18 k-points) to 6.2 min (84 atoms, 25 k-points, bands at 14 k-points) on 16 vCPUs, summing to 10 min.", "r²SCAN single point with band energies, 2 runs (14 atoms, bands at 1 k-point): 16 s (45 k-points) and 18 s (81 k-points) on 4 vCPUs (Intel Xeon).", "HSE06 single point with band energies (14 atoms, 45 k-points, bands at 6 k-points): 24 s on 16 vCPUs (AMD EPYC).", "HSE06 single point, 3 runs (cell with vacuum): from 91 s (28 atoms, 9 k-points) to 4.3 min (28 atoms, 8 k-points) on 16 vCPUs, summing to 8.3 min.", "Together these used 20 vCPU-hours.", "These runs were for 4 cuts of its faces together."]}}